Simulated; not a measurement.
{"material": "amorphous SiO₂/largely crystalline HfO₂ with an oxide layer of 75% La and 25% Ga", "family": "dipole layers between amorphous silica and largely crystalline hafnia", "design": {"dopant": "La", "codopant": "Ga", "share": 25}, "added_cations_1e14_per_cm2": {"Ga": 1.81, "La": 5.44}, "method": "Learned potentials made this structure. NEP89 quenched the two films, and PET-MAD relaxed them, and then, with every mass set to 25 u, melted the middle of the stack at 5000 K, held it at 3200 K for 4.5 ps, cooled it to 1400 K in 9 ps and then to 100 K, and relaxed it. r²SCAN at 500 eV (PAW, Γ point, dipole correction) then relaxed it for up to 12 steps, towards 0.12 eV/Å. Atoms tagged 0 stayed where the potentials put them, and those tagged 2 moved as one body. The undoped stacks' and crystalline oxides' values were calculated beforehand in the DFT code, with the same PAW files. A threshold shift is the vacuum step of a blank, which is the same stack with a layer of HfO₂, less this stack's.", "check_against_measurements": "This method missed its check: for six elements, differences between mean shifts were 0.32 V off, where 0.25 was allowed and predicting no change gives 0.44. That supports a large change's direction, and not its size. The other quantities are unchecked. No measured shift was compared for Ga.", "limits": "There is no silicon channel, gate metal or fixed charge, and the layer was put at the interface by hand. The potentials have no explicit long-range electrostatics. PET-MAD's energies favour large dipoles more than r²SCAN's do, so it probably exaggerates differences between layers. The slab's free faces can set its gap. The melt's height is fixed by an assumed volume for each oxide, which the added thickness mostly repeats.", "note": "This is one small glass. Its step scatters from glass to glass by 0.6 to 1.2 V, depending on the layer, so only the mean of many is a prediction. A state's shares are as the DFT code divides it among the atoms, and another division would give other shares.", "zero_of_the_shifts": "The blank only adds HfO₂ to HfO₂, which should shift nothing, yet its vacuum step lies 0.26 ± 0.05 V from that of the stack with no layer, for an unknown cause. So the zero of these shifts is unsure by about that much, and those from the blank were mostly more negative than the measured ones.", "threshold_shift_of_all_cells_V": {"mean": -0.557, "standard_error": 0.062, "cells": 128, "mean_from_the_stack_with_no_layer": -0.292}, "r2SCAN": {"vacuum_step_hafnia_less_silica_eV": -0.01, "slab_gap_eV": 3.625, "highest_filled_state_shares": {"Si": 0.0, "O": 0.95, "Hf": 0.05, "La": 0.0, "Ga": 0.0}, "lowest_empty_state_shares": {"Si": 0.01, "O": 0.31, "Hf": 0.08, "La": 0.6, "Ga": 0.01}, "threshold_shift_V": -1.386, "largest_force_left_eV_per_angstrom": 8.74, "dopants": {"Ga": {"effective_coordination_number": 3.67, "oxygen_bond_angstrom": 1.828, "share_of_its_oxygens_on_Si": 0.44, "share_of_its_oxygens_on_Hf": 0.44}, "La": {"effective_coordination_number": 4.74, "oxygen_bond_angstrom": 2.386, "share_of_its_oxygens_on_Si": 0.62, "share_of_its_oxygens_on_Hf": 0.42}}, "Si_O_Si_bridges": 40, "oxygens_on_one_Si": 16, "O_O_bonds": 0}, "structure_from_the_learned_potentials": {"cell_angstrom": [10.5, 10.5, 29.0], "elements": "Si O O Si O O O O O O O O O O Si O O O O Si O Si O Si O O O Si O O Si O Si Si O O O O O Si O O Si Si Si Si Si O O O O O O Si Si O O O Si Si Si Si O O O O O O Si Si O O O O Hf O O Hf Hf O O Hf O O O O O Hf Hf O O Hf Hf O O Hf O O O O O Hf O O O Hf Hf Hf O O Hf O O O Hf O O O O O O O O Hf O Hf Hf Hf Hf O O O O O O O O Hf Hf Hf Hf O O O La O La O Ga O La Ga La O O O O La O O O O O La", "tags": "10011111001101001000000010101101100110010001010000011001001111001111100122122122222111111222112121112121222112121222112211221121211122121222111111111111111111111111", "positions_angstrom": [[5.529, 4.819, 9.593], [6.033, 1.217, 6.133], [3.886, 8.082, 8.449], [3.995, 1.744, 13.086], [2.868, 1.099, 13.986], [10.015, 7.746, 11.38], [10.248, 0.46, 9.61], [8.915, 3.219, 8.981], [4.447, 2.524, 7.859], [1.002, 2.716, 5.096], [5.251, 2.276, 14.029], [7.798, 1.587, 10.829], [8.086, 0.843, 7.818], [1.536, 7.815, 9.614], [3.244, 1.565, 8.389], [6.092, 9.52, 7.665], [3.699, 3.108, 12.228], [9.304, 9.105, 7.868], [6.905, 5.936, 5.861], [1.547, 9.244, 5.7], [5.449, 5.414, 8.112], [9.769, 4.477, 8.328], [0.288, 3.91, 7.228], [2.596, 6.413, 5.823], [6.75, 10.002, 12.242], [10.462, 9.365, 5.42], [8.082, 9.649, 10.004], [6.982, 0.121, 6.835], [1.869, 7.303, 12.329], [4.036, 4.507, 10.095], [2.14, 1.703, 5.711], [8.211, 4.098, 11.459], [7.55, 6.972, 14.516], [4.805, 9.402, 8.636], [7.857, 9.764, 5.767], [10.165, 5.375, 9.598], [6.673, 6.966, 13.136], [8.753, 5.523, 7.638], [1.642, 5.239, 5.225], [5.702, 1.916, 15.602], [5.622, 3.816, 5.96], [9.032, 7.354, 5.804], [8.516, 5.862, 6.074], [7.959, 0.068, 11.373], [4.952, 2.414, 6.309], [0.235, 0.412, 11.208], [9.152, 8.893, 6.232], [4.192, 6.049, 5.803], [2.104, 0.169, 5.159], [2.278, 7.878, 5.118], [9.487, 4.816, 5.213], [2.793, 2.166, 9.828], [1.268, 9.682, 11.451], [5.515, 5.344, 6.476], [2.284, 7.912, 8.2], [5.354, 9.55, 10.117], [2.138, 6.531, 7.378], [2.01, 1.713, 7.347], [8.969, 10.372, 8.816], [1.077, 8.067, 11.145], [3.0, 3.473, 10.788], [7.863, 3.098, 10.217], [3.814, 0.082, 8.227], [1.738, 9.137, 7.303], [1.776, 4.417, 11.254], [0.706, 1.815, 11.733], [6.269, 5.853, 10.572], [4.592, 0.863, 11.865], [5.19, 9.886, 11.685], [0.465, 4.179, 5.638], [3.65, 2.209, 5.361], [4.3, 8.834, 12.413], [7.364, 10.13, 23.838], [2.116, 3.119, 23.855], [9.797, 9.956, 17.852], [2.116, 10.123, 23.843], [4.559, 6.616, 23.904], [7.264, 8.437, 19.752], [5.988, 3.119, 22.364], [9.803, 3.122, 23.901], [7.363, 3.126, 23.831], [0.743, 10.124, 22.371], [9.805, 6.626, 23.895], [6.136, 8.444, 18.007], [2.683, 8.884, 15.638], [9.489, 1.027, 19.434], [4.731, 4.78, 18.787], [3.339, 3.746, 17.784], [1.902, 8.258, 19.811], [2.115, 6.626, 23.854], [4.559, 3.114, 23.899], [0.745, 3.125, 22.38], [6.994, 4.687, 19.58], [2.041, 3.189, 16.225], [10.128, 4.873, 22.086], [7.557, 1.423, 19.528], [2.152, 8.371, 21.891], [0.881, 0.771, 17.709], [1.024, 6.666, 15.602], [6.933, 5.556, 17.642], [7.4, 8.373, 21.886], [5.209, 6.606, 18.054], [10.126, 8.375, 22.08], [7.774, 3.142, 18.323], [2.155, 4.876, 21.898], [8.658, 8.374, 23.468], [3.408, 1.366, 23.476], [0.091, 5.042, 19.26], [6.196, 6.677, 20.087], [7.402, 4.881, 21.882], [1.101, 1.461, 19.581], [4.558, 10.116, 23.902], [7.779, 0.164, 17.714], [9.805, 10.124, 23.894], [8.655, 1.374, 23.465], [7.398, 1.374, 21.88], [7.142, 2.573, 15.7], [9.019, 8.514, 19.022], [10.127, 1.377, 22.081], [4.872, 1.367, 22.08], [6.492, 10.226, 20.179], [2.817, 2.188, 18.801], [4.877, 4.87, 22.089], [3.407, 8.366, 23.477], [6.32, 2.933, 20.303], [0.752, 4.647, 15.834], [8.655, 4.873, 23.468], [2.307, 7.375, 16.909], [5.989, 10.12, 22.369], [0.552, 3.309, 20.147], [1.87, 5.286, 17.828], [0.869, 6.653, 20.224], [2.152, 1.378, 21.892], [4.875, 8.367, 22.086], [9.581, 3.833, 15.007], [7.365, 6.625, 23.848], [9.786, 9.626, 15.927], [0.746, 6.624, 22.377], [5.994, 6.62, 22.374], [3.41, 4.867, 23.482], [8.057, 4.17, 16.504], [1.021, 8.506, 18.016], [4.115, 6.493, 16.393], [7.189, 5.433, 15.028], [4.55, 7.83, 14.317], [5.536, 0.28, 15.823], [2.693, 0.823, 16.251], [1.312, 4.728, 13.848], [2.396, 5.561, 12.652], [8.791, 5.464, 19.728], [10.262, 3.611, 12.681], [6.726, 9.594, 16.657], [8.46, 6.77, 10.177], [9.389, 10.496, 12.132], [6.37, 3.418, 9.674], [3.464, 7.664, 18.749], [6.841, 8.192, 15.4], [6.043, 4.738, 12.879], [4.085, 5.757, 13.27], [4.592, 2.564, 16.604], [9.106, 7.106, 14.272], [1.148, 10.071, 20.262], [9.863, 4.724, 17.375], [0.254, 8.538, 14.279]]}, "structure_after_r2SCAN": {"cell_angstrom": [10.5, 10.5, 29.0], "elements": "Si O O Si O O O O O O O O O O Si O O O O Si O Si O Si O O O Si O O Si O Si Si O O O O O Si O O Si Si Si Si Si O O O O O O Si Si O O O Si Si Si Si O O O O O O Si Si O O O O Hf O O Hf Hf O O Hf O O O O O Hf Hf O O Hf Hf O O Hf O O O O O Hf O O O Hf Hf Hf O O Hf O O O Hf O O O O O O O O Hf O Hf Hf Hf Hf O O O O O O O O Hf Hf Hf Hf O O O La O La O Ga O La Ga La O O O O La O O O O O La", "tags": "10011111001101001000000010101101100110010001010000011001001111001111100122122122222111111222112121112121222112121222112211221121211122121222111111111111111111111111", "positions_angstrom": [[5.589, 4.757, 9.553], [6.033, 1.217, 6.133], [3.886, 8.082, 8.449], [4.296, 1.722, 13.024], [3.247, 1.007, 13.953], [10.104, 7.831, 11.496], [10.249, 0.48, 9.608], [8.948, 3.18, 8.934], [4.447, 2.524, 7.859], [1.002, 2.716, 5.096], [5.664, 2.131, 13.881], [7.766, 1.499, 10.738], [8.086, 0.843, 7.818], [1.542, 7.844, 9.617], [3.244, 1.565, 8.389], [6.092, 9.52, 7.665], [3.892, 3.111, 12.236], [9.304, 9.105, 7.868], [6.905, 5.936, 5.861], [1.547, 9.244, 5.7], [5.449, 5.414, 8.112], [9.769, 4.477, 8.328], [0.288, 3.91, 7.228], [2.596, 6.413, 5.823], [6.799, 9.916, 12.234], [10.462, 9.365, 5.42], [8.13, 9.594, 10.009], [6.982, 0.121, 6.835], [1.979, 7.371, 12.304], [4.106, 4.425, 10.022], [2.14, 1.703, 5.711], [8.281, 3.958, 11.452], [8.151, 6.676, 14.171], [4.805, 9.402, 8.636], [7.857, 9.764, 5.767], [10.159, 5.331, 9.636], [7.47, 6.703, 12.687], [8.753, 5.523, 7.638], [1.642, 5.239, 5.225], [6.362, 1.691, 15.386], [5.622, 3.816, 5.96], [9.032, 7.354, 5.804], [8.516, 5.862, 6.074], [8.001, 0.027, 11.367], [4.952, 2.414, 6.309], [0.25, 0.484, 11.209], [9.152, 8.893, 6.232], [4.192, 6.049, 5.803], [2.104, 0.169, 5.159], [2.278, 7.878, 5.118], [9.487, 4.816, 5.213], [2.826, 2.137, 9.856], [1.326, 9.776, 11.424], [5.515, 5.344, 6.476], [2.284, 7.912, 8.2], [5.395, 9.458, 10.098], [2.138, 6.531, 7.378], [2.01, 1.713, 7.347], [8.976, 10.367, 8.821], [1.137, 8.155, 11.155], [3.111, 3.443, 10.806], [7.92, 3.017, 10.176], [3.814, 0.082, 8.227], [1.738, 9.137, 7.303], [1.973, 4.491, 11.253], [0.702, 1.905, 11.71], [6.299, 5.778, 10.548], [4.746, 0.893, 11.702], [5.244, 9.874, 11.636], [0.465, 4.179, 5.638], [3.65, 2.209, 5.361], [4.358, 8.883, 12.446], [8.023, 10.144, 23.661], [2.775, 3.132, 23.679], [10.323, 9.964, 17.92], [2.775, 10.137, 23.666], [5.218, 6.629, 23.728], [7.842, 8.493, 19.555], [6.647, 3.133, 22.187], [10.462, 3.136, 23.725], [8.022, 3.14, 23.655], [1.402, 10.138, 22.195], [10.464, 6.64, 23.718], [7.042, 8.332, 17.643], [3.245, 8.827, 15.517], [10.108, 1.039, 19.339], [5.437, 4.755, 18.49], [4.039, 3.648, 17.587], [2.551, 8.269, 19.64], [2.775, 6.64, 23.677], [5.218, 3.127, 23.722], [1.404, 3.139, 22.204], [7.638, 4.691, 19.384], [2.789, 3.162, 16.026], [10.788, 4.887, 21.909], [8.143, 1.416, 19.408], [2.811, 8.385, 21.715], [1.389, 0.749, 17.506], [1.524, 6.638, 15.597], [7.616, 5.528, 17.4], [8.059, 8.387, 21.71], [5.911, 6.627, 17.826], [10.786, 8.389, 21.903], [8.38, 3.101, 18.138], [2.814, 4.89, 21.722], [9.317, 8.388, 23.292], [4.067, 1.38, 23.3], [0.745, 5.036, 19.098], [6.825, 6.699, 19.86], [8.061, 4.895, 21.706], [1.704, 1.472, 19.411], [5.218, 10.13, 23.725], [8.34, 0.16, 17.779], [10.464, 10.138, 23.718], [9.314, 1.388, 23.289], [8.058, 1.388, 21.703], [7.716, 2.521, 15.436], [9.718, 8.584, 19.183], [10.786, 1.391, 21.905], [5.531, 1.381, 21.904], [7.011, 10.226, 20.047], [3.433, 2.106, 18.586], [5.536, 4.884, 21.912], [4.067, 8.379, 23.301], [6.928, 2.958, 20.124], [1.382, 4.551, 15.728], [9.314, 4.887, 23.292], [2.936, 7.311, 16.789], [6.649, 10.133, 22.192], [1.201, 3.311, 19.98], [2.555, 5.203, 17.657], [1.533, 6.661, 20.032], [2.811, 1.392, 21.715], [5.535, 8.381, 21.91], [10.197, 3.696, 14.939], [8.024, 6.639, 23.671], [9.54, 9.286, 16.062], [1.405, 6.638, 22.2], [6.653, 6.634, 22.198], [4.07, 4.881, 23.305], [8.654, 4.068, 16.341], [1.625, 8.512, 17.838], [4.761, 6.549, 16.191], [7.618, 5.216, 14.726], [5.199, 7.973, 14.252], [6.502, 0.056, 15.485], [3.3, 0.728, 16.196], [1.77, 4.791, 13.778], [2.752, 5.706, 12.564], [9.443, 5.436, 19.536], [10.481, 3.862, 12.611], [7.947, 9.421, 16.248], [8.46, 6.771, 10.416], [9.422, 10.537, 12.128], [6.438, 3.374, 9.628], [4.124, 7.671, 18.571], [7.506, 7.943, 14.969], [6.243, 4.589, 12.807], [4.452, 5.947, 13.134], [5.27, 2.248, 16.49], [9.75, 6.613, 14.112], [1.771, 10.076, 20.054], [10.492, 4.633, 17.246], [0.588, 8.332, 14.378]]}, "run_times": ["melt and quench of 2 cells with the learned potential PET-MAD, 64 runs (164 atoms): 2,234 to 7,259 s each on 4 vCPUs (AMD EPYC, Intel Xeon).", "r²SCAN relaxation, 128 runs (164 atoms): 120 to 1,363 s each on 16 vCPUs (AMD EPYC, Intel Xeon).", "HSE06 single point, 4 runs (164 atoms): 431 to 812 s each on 16 vCPUs (AMD EPYC, Intel Xeon)."]}